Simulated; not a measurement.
{"formula": "Y3Ir3Ga", "space_group": "Cmcm", "property": "relaxed structure and formation energy", "method": {"name": "r²SCAN", "program": "our DFT code", "known_error": "On alloys and other crystals with few anions or none in our tests, it missed measured formation enthalpies by 0.05 eV per atom and volumes by 1.5% on average. Its competing phases and elements may have used any of our builds. Put on one zero, their energies agreed within 0.13 meV per atom in nine of ten, but about one magnetic run in fifty ended in another state."}, "notes": ["A learned potential took the relaxation's first steps, and DFT finished it. No distortion of lower symmetry was looked for, except any that an order of spins or orbitals brings, so the crystal may be unstable against one.", "The values with spin–orbit coupling rest on a further run, with no atom moved. All the others leave it out. In our tests on six compounds, our DFT code and VASP differed by 0.01 eV per atom on average in the coupling's effect on the formation energy.", "The hull is built from a list of measured and predicted phases of these elements, in the same method. Most of those were relaxed by a learned potential and then loosely by DFT, which in a few left the potential's cell as it was.", "In our tests the cohesive energies of 22 transition metals missed by 0.4 eV per atom on average, and a compound carries its elements' errors in proportion.", "The states at the Fermi level are averaged over about 0.1 eV.", "A label such as Y1 counts that element's sites, in the structure's order.", "The formation energy is relative to hcp Y (ferromagnetic in r²SCAN, unlike the real metal; the moments lower that metal by about 40 meV per Y atom), fcc Ir and α-Ga.", "Our list of phases has no other structure of this formula, so none was compared."], "structure": {"cell": {"a": 4.114, "b": 10.236, "c": 13.711}, "sites": [["Y", "4c", 0, 0.0146, 0.25], ["Y", "8f", 0, 0.2956, 0.1059], ["Ir", "4c", 0, 0.7304, 0.25], ["Ir", "8f", 0, 0.4139, 0.5884], ["Ga", "4a", 0, 0, 0]], "relaxed_in": "r²SCAN", "before_relaxation": {"source": "a calculated one from the Alexandria database", "space_group": "Cmcm", "cell": {"a": 4.156, "b": 10.29, "c": 13.768}, "sites": [["Y", "4c", 0, 0.0141, 0.25], ["Y", "8f", 0, 0.2959, 0.1059], ["Ir", "4c", 0, 0.7307, 0.25], ["Ir", "8f", 0, 0.4137, 0.5888], ["Ga", "4a", 0, 0, 0]]}}, "values": {"formation_energy_eV_per_atom": -0.912, "energy_above_hull_meV_per_atom": 8, "cohesive_energy_eV_per_atom": 6.14, "band_gap_eV": 0.0, "states_at_fermi_level_per_eV_per_atom": 0.52, "unenhanced_sommerfeld_coefficient_mJ_per_K2_per_mol_of_atoms": 1.24, "density_g_per_cm3": 10.5, "volume_Å3_per_atom": 20.62, "magnetic_order": "none", "formation_energy_with_spin_orbit_eV_per_atom": -0.9, "band_gap_with_spin_orbit_eV": 0.0, "states_at_fermi_level_with_spin_orbit_per_eV_per_atom": 0.51, "dimensions_of_bonding": 3, "is_polar": false, "nearest_neighbours_Å": {"Ir–Ga": 2.55, "Ir–Ir": 2.66, "Y–Ir": 2.91}, "neighbours": {"Y1": "7 Ir (1 at 2.91, 2 at 3.02 and 4 at 3.11 Å), 2 Ga at 3.43 Å and 6 Y (2 at 3.49 and 4 at 3.63 Å)", "Y2": "6 Ir (3 at 2.93 and 3 at 2.98 Å), 3 Ga (2 at 3.27 and 1 at 3.36 Å) and 5 Y (1 at 3.49, 2 at 3.63 and 2 at 3.68 Å)", "Ir1": "2 Ir at 2.66 Å and 7 Y (1 at 2.91, 4 at 2.93 and 2 at 3.02 Å)", "Ir2": "2 Ga at 2.55 Å, 2 Ir at 2.66 and 3.00 Å and 6 Y (1 at 2.93, 3 at 2.98 and 2 at 3.11 Å)", "Ga": "4 Ir at 2.55 Å and 8 Y (4 at 3.27, 2 at 3.36 and 2 at 3.43 Å) [icosahedron]"}, "lowest_mixture_of_other_formulas": [{"formula": "Y2Ir2Ga", "space_group": "Immm", "share_of_atoms": 0.714, "formation_energy_eV_per_atom": -0.942, "structure_is_by_analogy": true}, {"formula": "Y4Ir3", "space_group": "R-3m", "share_of_atoms": 0.2, "formation_energy_eV_per_atom": -0.859, "structure_is_from": "Alexandria"}, {"formula": "YIr2", "space_group": "Fd-3m", "share_of_atoms": 0.086, "formation_energy_eV_per_atom": -0.872, "structure_is_from": "the Materials Project"}], "energy_above_that_mixture_meV_per_atom": 8}, "notes_on_the_results": {"notes": ["The relaxed crystal is itself among the listed phases, one built by analogy.", "No lower state came from starting with parallel or opposed spins."]}, "run_times": {"relaxation_and_ground_state": ["The learned potential PET-MAD, first guess at the structure, which DFT may not use (14 atoms): 11 s on 4 vCPUs (AMD EPYC).", "Our DFT code, r²SCAN single point, 3 runs (14 atoms): from 13 s (120 k-points, light settings) to 31 s (180 k-points, light settings) on 4 vCPUs (AMD EPYC), summing to 66 s.", "Our DFT code, r²SCAN single point, 9 runs: from 10 s (14 atoms, 120 k-points, spin-polarised, light settings) to 30 s (28 atoms, 90 k-points, spin-polarised, light settings) on 16 vCPUs (AMD EPYC), summing to 2.4 min.", "Our DFT code, r²SCAN relaxation (14 atoms, 180 k-points, 6 steps): 16 s on 16 vCPUs (AMD EPYC).", "Our DFT code, r²SCAN single point with band energies (14 atoms, 160 k-points, bands at 147 k-points): 19 s on 16 vCPUs (AMD EPYC).", "Our DFT code, r²SCAN single point with density of states (14 atoms, 96 k-points, 768-point k-mesh for the density of states): 12 s on 16 vCPUs (AMD EPYC).", "Our DFT code, r²SCAN+SOC single point with density of states (14 atoms, 96 k-points, 768-point k-mesh for the density of states): 49 s on 16 vCPUs (AMD EPYC).", "Together these used 69 vCPU-minutes."]}}